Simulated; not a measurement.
{"conductor": "IrAl (CsCl type)", "boundary": "Σ77 (645)[11-2] symmetric tilt boundary", "disorientation_deg": 55.1, "series": ["The resistance of grain boundaries in IrAl (CsCl type): symmetric tilt about [11-2]", "The resistance of the Σ77 (645)[11-2] symmetric tilt boundary in cubic conductors"], "method": "Landauer transmission at zero bias between two semi-infinite perfect crystals, from plane-wave PAW DFT in our DFT code, in r²SCAN, PBEsol, LAK (the meta-GGA of Lebeda, Aschebrock and Kümmel) and PBEsol+SOC (with spin–orbit coupling), all on one structure. The junction's potential comes from a slab of 282 atoms, with about 15 Å or more of each crystal, k-points that span 57 Å or more, Fermi–Dirac occupations at 300 K and no search for lower electronic states. Each crystal's potential comes from a bulk run of its own. The plane waves fade out smoothly around 570 eV in r²SCAN, 330 eV in PBEsol, 570 eV in LAK and 330 eV in PBEsol+SOC. The conductance per area, G, is averaged over the electrons' energies at 300 K, with the atoms at rest, and is summed over 796 inequivalent k-points in r²SCAN, which the program refined. With G₁ and G₂ the perfect crystals' ballistic conductances, the specific resistance is 1/G − (1/G₁ + 1/G₂)/2, a formula that takes the arriving electrons' directions to be randomised. 1 fΩ m² is 10⁻¹⁵ Ω m². In r²SCAN, PBEsol, LAK and PBEsol+SOC we left out the program's second self-consistent run, at 300 K and on refined k-points.", "structure_found_by": "The clean boundary is flat, ordered and at 0 K. 734 trials on interatomic potentials, ranked by the learned potential PET-MAD, proposed its forms, at the crystal's own composition. r²SCAN relaxed the best in a periodic bicrystal, whose boundaries are about 12 Å apart, and this is the lowest that ended soundly, or the simplest that ties with it. It was then set between two perfect crystals at r²SCAN's lattice, which were held at the offset of that bicrystal's grains, and r²SCAN relaxed the 19 Å between them again, in a slab with about 7 Å or more of each.", "tests": "On 15 ordered grain boundaries in 11 conductors, 25 Å of each crystal in the slab changed the resistance by at most 0.5%. Relaxing a region about 10 Å thicker around each of those boundaries changed its resistance by at most 2%. As a second code, SIESTA with TBtrans repeated 200 of our smaller ordered boundaries in PBEsol, on the same structures and by the same formula. Of those, 95 had a guest, and 183 were drawn at random. It gave no result on 2 more. Our DFT code's whole resistance differed from SIESTA's by a median 1.3%, and by at most 20%.", "lab_check": "We found no usable measurement of the resistance of a boundary or fault in such a compound. On elemental metals' clean boundaries this method missed its lab check, as in earlier studies, since real polycrystals resisted up to several times as much.", "doubts": ["Some of these results are doubtful; see the notes after them."], "results": {"r²SCAN": {"specific_resistance_fOhm_m2": 6.4, "conductance_per_fOhm_m2": 0.1038, "perfect_crystal's_ballistic_conductance_per_fOhm_m2": 0.31, "percent_of_channels_reflected": 66.5, "program's_estimate_of_the_k_sum's_error_in_the_conductance_percent": 0.8}, "PBEsol": {"specific_resistance_fOhm_m2": 5.72, "conductance_per_fOhm_m2": 0.1138, "perfect_crystal's_ballistic_conductance_per_fOhm_m2": 0.326, "percent_of_channels_reflected": 65.1, "program's_estimate_of_the_k_sum's_error_in_the_conductance_percent": 0.7}, "LAK": {"specific_resistance_fOhm_m2": 8.23, "conductance_per_fOhm_m2": 0.08494, "perfect_crystal's_ballistic_conductance_per_fOhm_m2": 0.282, "percent_of_channels_reflected": 69.9, "program's_estimate_of_the_k_sum's_error_in_the_conductance_percent": 0.8}, "PBEsol+SOC": {"specific_resistance_fOhm_m2": 6.9, "conductance_per_fOhm_m2": 0.09844, "perfect_crystal's_ballistic_conductance_per_fOhm_m2": 0.307, "percent_of_channels_reflected": 67.9, "program's_estimate_of_the_k_sum's_error_in_the_conductance_percent": 0.8}}, "range_across_methods_as_percent_of_their_mean": 36.8, "resistivity_that_one_such_boundary_across_a_line_every_10_nm_would_add_uOhm_cm": {"r²SCAN": 64.0, "PBEsol": 57.2, "LAK": 82.3, "PBEsol+SOC": 69.0}, "copper_calculated_likewise": {"boundary": "Σ5 (210)[001] symmetric tilt boundary", "specific_resistance_fOhm_m2": {"r²SCAN": 0.142, "PBEsol": 0.14, "LAK": 0.146}, "this_boundary's_over_that": {"r²SCAN": 45, "PBEsol": 41, "LAK": 56}}, "the_boundary": {"about": "In r²SCAN, for the clean boundary in the periodic bicrystal. A bond joins unlike atoms within 3.24 Å. An atom is disturbed if its neighbours lie, as a root mean square, over a tenth of the shortest bond from their places in either grain.", "lattice_constants_A": [2.994, 2.994, 2.994], "energy_J_m2": 1.72, "excess_volume_A3_per_A2": 0.47, "repeat's_area_A2": 78.6, "the_boundary's_plane_is": "no mirror or glide plane", "disturbed_atoms_per_nm2": 33.1, "net_bonds_missing_per_nm2": 12.7, "shortest_distances_A": {"bicrystal": {"Al–Al": 2.38, "Al–Ir": 2.43, "Ir–Ir": 2.57}, "bulk": {"Al–Al": 2.99, "Al–Ir": 2.59, "Ir–Ir": 2.99}}}, "its_electrons": {"method": "r²SCAN", "percent_reflected_at_0.15_eV_below_the_Fermi_level_at_it_and_0.15_eV_above": [66, 66, 69], "least_and_most_Bader_charge_e": {"between_the_crystals": {"Al": [1.96, 2.33], "Ir": [-2.87, -1.95]}, "in_the_lower_crystal": {"Al": 2.33, "Ir": -2.33}}}, "structure": {"repeat_in_the_plane_A": [[7.3328, 0.0, 0.0], [1.2221, 10.7242, 0.0]], "lower_crystal": {"fills_the_heights_below_A": 3.082, "vectors_A": [[-7.3328, 0.0, 0.0], [-1.2221, -10.7242, 0.0], [-3.6664, -2.0891, 0.3412]], "atoms_A": [["Ir", 6.078, 3.871, 3.678], ["Al", 6.078, 4.289, 6.237]]}, "atoms_between_A": [["Al", 7.306, 1.638, 3.156], ["Ir", 2.413, 5.958, 3.338], ["Al", 4.858, 10.273, 3.497], ["Ir", 6.081, 3.866, 3.669], ["Al", 1.191, 8.187, 3.845], ["Ir", 2.416, 1.773, 4.022], ["Al", 4.856, 6.099, 4.189], ["Ir", 7.304, 10.41, 4.359], ["Al", 1.194, 4.002, 4.527], ["Ir", 3.634, 8.324, 4.696], ["Al", 4.861, 1.909, 4.854], ["Ir", 7.302, 6.239, 5.03], ["Al", 2.414, 10.548, 5.223], ["Ir", 3.635, 4.145, 5.369], ["Al", 6.081, 8.458, 5.57], ["Ir", 7.309, 2.049, 5.711], ["Al", 2.415, 6.371, 5.898], ["Ir", 4.862, 10.68, 6.048], ["Al", 6.084, 4.281, 6.194], ["Ir", 1.193, 8.595, 6.402], ["Al", 2.41, 2.193, 6.591], ["Ir", 4.855, 6.511, 6.734], ["Al", 6.086, 0.093, 6.938], ["Ir", 1.187, 4.435, 7.062], ["Al", 3.645, 8.729, 7.273], ["Ir", 4.869, 2.331, 7.364], ["Al", 7.306, 6.661, 7.625], ["Ir", 1.199, 0.218, 7.763], ["Al", 3.613, 4.559, 7.963], ["Ir", 6.08, 8.865, 8.118], ["Al", 7.325, 2.454, 8.307], ["Ir", 2.417, 6.796, 8.435], ["Al", 3.644, 0.364, 8.582], ["Ir", 6.078, 4.689, 8.681], ["Al", 1.196, 9.027, 9.013], ["Ir", 2.418, 2.595, 9.069], ["Al", 4.844, 6.92, 9.419], ["Ir", 6.083, 0.52, 9.433], ["Al", 1.207, 4.803, 9.694], ["Ir", 3.668, 9.127, 9.819], ["Al", 4.879, 2.738, 9.875], ["Ir", 7.294, 7.064, 10.127], ["Al", 1.169, 0.664, 10.453], ["Ir", 3.608, 4.956, 10.457], ["Al", 6.069, 9.26, 10.801], ["Ir", 7.358, 2.859, 10.814], ["Al", 2.419, 7.165, 10.979], ["Ir", 3.639, 0.838, 10.995], ["Al", 6.096, 5.112, 11.079], ["Ir", 1.164, 9.43, 11.476], ["Ir", 4.853, 7.26, 12.203], ["Ir", 1.163, 5.28, 12.27], ["Ir", 4.906, 3.18, 12.273], ["Al", 2.348, 2.976, 12.308], ["Al", 3.595, 9.661, 12.31], ["Al", 6.176, 0.912, 12.325], ["Al", 6.137, 5.148, 13.459], ["Al", 2.44, 7.276, 13.547], ["Ir", 3.712, 0.835, 13.57], ["Al", 6.316, 9.305, 13.663], ["Ir", 7.403, 2.867, 13.723], ["Ir", 3.65, 5.009, 14.07], ["Al", 1.234, 0.677, 14.169], ["Ir", 7.368, 7.114, 14.428], ["Al", 4.928, 2.767, 14.678], ["Ir", 3.751, 9.183, 14.749], ["Al", 1.258, 4.843, 14.845], ["Ir", 6.176, 0.531, 15.099], ["Al", 4.911, 6.979, 15.099], ["Al", 1.29, 9.085, 15.423], ["Ir", 2.473, 2.642, 15.471], ["Ir", 6.128, 4.726, 15.855], ["Al", 3.727, 0.406, 15.98], ["Ir", 2.489, 6.851, 16.096], ["Al", 7.371, 2.499, 16.241], ["Ir", 6.181, 8.91, 16.426], ["Al", 3.67, 4.617, 16.574], ["Ir", 1.264, 0.271, 16.798], ["Al", 7.379, 6.714, 16.915], ["Ir", 4.917, 2.392, 17.196], ["Al", 3.727, 8.777, 17.271], ["Ir", 1.246, 4.487, 17.474], ["Al", 6.153, 0.142, 17.605], ["Ir", 4.926, 6.562, 17.801], ["Al", 2.468, 2.247, 17.955], ["Ir", 1.277, 8.648, 18.142], ["Al", 6.143, 4.336, 18.349], ["Ir", 3.707, 0.006, 18.501], ["Al", 2.483, 6.43, 18.636], ["Ir", 7.37, 2.105, 18.834], ["Al", 6.159, 8.51, 18.961], ["Ir", 3.69, 4.208, 19.181], ["Al", 2.48, 10.598, 19.325], ["Ir", 7.369, 6.291, 19.511], ["Al", 4.921, 1.968, 19.693], ["Ir", 3.71, 8.377, 19.852], ["Al", 1.257, 4.06, 20.014], ["Ir", 7.369, 10.466, 20.186], ["Al", 4.922, 6.154, 20.351], ["Ir", 2.478, 1.828, 20.525], ["Al", 1.26, 8.242, 20.691], ["Ir", 6.146, 3.922, 20.874], ["Al", 4.924, 10.325, 21.049], ["Ir", 2.476, 6.016, 21.208], ["Al", 7.369, 1.695, 21.385], ["Ir", 6.148, 8.103, 21.543]], "upper_crystal": {"fills_the_heights_above_A": 21.633, "vectors_A": [[7.3328, 0.0, 0.0], [1.2221, 10.7242, 0.0], [3.6664, 2.0891, 0.3412]], "atoms_A": [["Ir", 2.476, 6.853, 16.089], ["Al", 2.476, 6.435, 18.648]]}}, "notes_on_the_results": {"doubts": ["In r²SCAN, PBEsol, LAK and PBEsol+SOC: a crystal's potential in the slab strays from its bulk's by over 0.15 eV somewhere, so the slab may be too short.", "In the transmission's longer slab r²SCAN leaves a force of 0.18 eV/Å on a relaxed atom."]}, "run_times": ["r²SCAN relaxation between two leads, in our DFT code (188 atoms): 219 s on 32 vCPUs (AMD EPYC).", "r²SCAN transmission in our DFT code, in which at least one calculation stopped for want of memory: 1,889 s on 32 vCPUs (Intel Xeon).", "r²SCAN transmission in our DFT code (282 atoms): 25,769 s on 32 vCPUs (Intel Xeon).", "PBEsol transmission in our DFT code (282 atoms): 10,655 s on 32 vCPUs (Intel Xeon).", "LAK transmission in our DFT code, in which at least one calculation stopped for want of memory: 1,660 s on 32 vCPUs (Intel Xeon).", "LAK transmission in our DFT code (282 atoms): 29,271 s on 32 vCPUs (Intel Xeon).", "PBEsol+SOC transmission in our DFT code (282 atoms): 4,646 s on one H100."]}